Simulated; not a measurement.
{"formula": "La2IrPd", "space_group": "P2_1/m", "property": "optical response and colour of a metal", "method": {"name": "r²SCAN", "program": "dft", "known_error": "In our tests on 21 metals, its reflectance near 633 nm missed the measured one by 4 percentage points in the median, but by 19 to 28 in copper, TiN and AuAl₂, and in an earlier test by 38 in VN."}, "notes": ["The spectrum is that of independent particles, without local fields or spin–orbit coupling. The free electrons' damping isn't calculated, but taken as 0.1 eV. The transitions between bands are smeared by 0.1 eV, and their lifetimes, which would smooth peaks and dips, are left out.", "A reflectance is a flat surface's at normal incidence, and the colour is that of its mirror reflection in daylight. They and ε are means over polarisations. The film is free-standing and has that mean ε, and the sunlight is AM1.5G. The sphere is far smaller than the wavelength, and a value for a range is a mean over photon energy.", "r²SCAN misplaces the f levels of La, so the transitions from or to them are unreliable.", "The lowest plasmon is taken as the first energy at which ε₁ rises through zero with an ε₂ under 2, or under 5 if that zero is sharp. The strongest peak of energy loss can lie far higher. Over 8 eV ε₁ often grazes zero, so the plasmon can be many eV wide, and another zero could have counted. Its energy hasn't been tested against measurement."], "values": {"unscreened_plasma_energy_of_free_electrons_eV": 4.22, "least_unscreened_plasma_energy_over_polarisations_eV": 3.79, "polarisation_of_plasmon_and_onset": "in the direction in which the crystal conducts best", "lowest_plasmon_eV": 10.91, "interband_onset_eV": null, "reflectance_percent": {"450 nm": 53, "550 nm": 54, "633 nm": 50, "650 nm": 50}, "permittivity_at_633_nm": {"ε1": 6.9, "ε2": 21}, "interband_ε2": {"0.5 eV": 26, "0.75 eV": 20, "1 eV": 19, "1.25 eV": 19, "1.5 eV": 18, "2 eV": 21, "3 eV": 14, "5 eV": 9.2}, "colour_CIELAB": {"L*": 78, "a*": -3, "b*": 1, "C*": 3}, "sunlight_absorbed_by_an_opaque_piece_percent": 46, "daylight_through_a_10_nm_film_percent": 20, "width_of_hyperbolic_range_eV": 0.0, "absorption_of_a_small_sphere_in_water_um2_per_um3": {"400 to 700 nm": 13, "700 to 1350 nm": 6.1}, "mean_interband_ε2_from_800_to_2500_nm": 20}, "structure": {"cell": {"a": 6.044, "b": 4.341, "c": 8.026, "beta": 109.88}, "sites": [["La", "2e", 0.2232, 0.25, 0.4411], ["La", "2e", 0.2309, 0.25, 0.9228], ["Ir", "2e", 0.6809, 0.25, 0.2917], ["Pd", "2e", 0.6758, 0.25, 0.7942]], "relaxed_in": "r²SCAN", "starting_structure": "a calculated one from the Open Quantum Materials Database"}, "ground_state": {"method": "r²SCAN", "program": "dft", "energy_above_hull_meV_per_atom": 0, "magnetic_order": "none"}, "notes_on_the_results": {"notes": ["The free electrons' plasma energy is 4.22 eV (4.4 along b, 4.4 along c and 3.8 perpendicular to the bc plane). The plasmon is given for light polarised in the direction in which the crystal conducts best. That polarisation's ε₁ first rises through zero at 1.10 eV, but with an ε₂ of 25 that is too damped to count as a plasmon. The lowest zero that is sharp, or has little loss, is the plasmon at 10.91 eV.", "Up to 8 eV, the mean ε₂ of the transitions between bands has a local peak of 23 at 2.2 eV. For light polarised in the direction in which the crystal conducts best, the ε₂ of the transitions between bands is already over 1 at 0.3 eV, the lowest energy that is looked at, so no onset is given. A clear window, in which it stays under 1 just above the plasmon, is looked for only where the plasmon lies under 5 eV.", "At 633 nm, depending on the polarisation, the reflectance runs from 48 to 56%, a contrast of 8 points.", "The absorption of a small sphere of it in water has no strong, clear peak between 0.5 and 5 eV, but rises to 59 μm² per μm³ by 5 eV. The sphere's plasmon needs ε₁ near −3.5 and a small ε₂.", "From 2.88 eV to 3.59 eV, ε₁ is negative for one polarisation and positive for another, and that is the widest of several such stretches. But to count as hyperbolic it has to be larger in size than ε₂ in both, and no such range is 0.05 eV wide. Within that stretch it comes nearest at 3.39 eV, where ε is −2.2 + 14i along b and 2.5 + 16i at 10° from c."]}, "run_times": {"this_property": ["r²SCAN single point with independent-particle optics (8 atoms, 300 k-points, 124 empty bands): 55 min on 4 vCPUs (AMD EPYC)."]}}